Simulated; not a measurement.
{"formula": "YAgAu4", "space_group": "F-43m", "property": "orbital make-up of the electronic states", "method": {"name": "r²SCAN, with Löwdin's projections of the states", "program": "our DFT code", "known_error": "In our tests on 61 crystals, our DFT code and VASP agreed within 0.05 eV on a centre and 1 point on a share nine times in ten, but another choice of orbitals often changes a share by 10 to 60% of itself, and typically moves a centre by 0.1 eV, or by 0.3 for an early metal's d and 0.7 for a metal's p."}, "notes": ["Our DFT code projects the states on free atoms' orbitals, made orthogonal by Löwdin's method, and our own script averages over energy, so counts and shares are approximate.", "A shell's centre is the mean energy of the middle 80% of its filled states, over all its element's atoms, and its marks are the means around their 10% and 90% points. Its count includes its share of the bonds, so a formally empty shell has one too.", "Energies are from the Fermi level, and states are counted down to −12 eV, or −17 for Y 4d. A shell may have gaps between its marks, so its centre is a mean and needn't be a level. Weight in a distant band can pull a mark far out, and the centre too.", "Densities of states are of both spins, and are converged to about 5%, except beside narrow peaks and in dips. Those at the Fermi level are averaged over about 0.1 eV, so beside a steep edge they take in its tail.", "The d shell of Y is wide enough to take in part of the neighbours' states, so its weight in the filled states and at the Fermi level can be too high.", "These states are calculated without spin–orbit coupling, which would split Au 5d."], "caution": "Some of these results are doubtful; see the notes after them.", "structure": {"cell": {"a": 7.768}, "sites": [["Y", "4a", 0, 0, 0], ["Ag", "4c", 0.25, 0.25, 0.25], ["Au", "16e", 0.6246, 0.6246, 0.6246]], "relaxed_in": "r²SCAN", "starting_structure": "a calculated one from the Alexandria database"}, "values": {"filled_shells": {"Y 4d": {"electrons_per_atom": 2.1, "centre_eV": -3.06, "lower_mark_eV": -6.5, "upper_mark_eV": -0.2}, "Ag 4d": {"electrons_per_atom": 9.9, "centre_eV": -4.6, "lower_mark_eV": -5.8, "upper_mark_eV": -3.6}, "Au 5d": {"electrons_per_atom": 9.7, "centre_eV": -4.94, "lower_mark_eV": -6.8, "upper_mark_eV": -3.1}}, "states_at_the_fermi_level_per_eV_per_atom": 0.49, "mean_states_per_eV_per_atom_in_ranges_from_the_fermi_level": {"−1.5 to 0 eV": 0.29, "−0.3 to 0 eV": 0.51, "0 to 0.3 eV": 0.49, "0 to 1.5 eV": 0.32}, "shares_at_the_fermi_level_percent": {"Y 4d": 36, "Au 5d": 19, "Ag 4d": 1, "the rest": 44}, "states_at_the_fermi_level_per_eV_per_atom_of_its_element": {"Y 4d": 1.06, "Ag 4d": 0.015, "Au 5d": 0.14}}, "ground_state": {"method": "r²SCAN", "program": "our DFT code", "energy_above_hull_meV_per_atom": 85, "magnetic_order": "none"}, "notes_on_the_results": {"notes": ["Within 1.5 eV of the Fermi level the density of states, per eV and atom and averaged over about 0.1 eV, is highest (0.54) at −0.20 eV. It stays above half of that from −0.62 to +0.58 eV. Within 1.5 eV of the Fermi level it is lowest (0.17) at +0.80 eV.", "The rest of the states lies in shells that aren't named, such as most elements' outer s, or in no orbital, as between the atoms. At the Fermi level it is so large that the named shells are a poor description. Most metals' empty p shells aren't projected on, so their neighbours' counts and shares take in part of that weight."]}, "run_times": {"this_property": ["Our DFT code, r²SCAN single point with density of states (6 atoms, 8×8×8 k-mesh, 15×15×15 k-mesh for the density of states): 47 s on 4 vCPUs (Intel Xeon)."]}}